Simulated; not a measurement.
{"formula": "Hf6CO", "space_group": "P-31c", "property": "Bader charges", "method": {"name": "r²SCAN, with Bader's analysis of the density", "program": "our DFT code", "known_error": "In our tests on over 100 crystals, our DFT code's and VASP's mean charges of an element differed by 0.01 e in the median, and by about 0.3 e at most, in perchlorates, where our DFT code's match a calculation with all the electrons."}, "notes": ["A Bader charge is not an oxidation state: in a salt it's usually smaller, and in an alloy it also counts how the atoms share the space.", "Our own script averages the atoms' charges, and gives any maximum of the density on a bond between two like atoms of a non-metal or metalloid to those atoms.", "Electrons between the atoms, as in an electride, count as an atom's unless the density has a maximum there.", "The values leave out spin–orbit coupling."], "structure": {"cell": {"a": 5.595, "c": 10.437}, "sites": [["Hf", "12i", 0.0093, 0.3307, 0.1236], ["C", "2b", 0, 0, 0], ["O", "2c", "1/3", "2/3", 0.25]], "relaxed_in": "r²SCAN", "starting_structure": "a calculated one from the Alexandria database"}, "values": {"mean_charges_e": {"Hf": 0.65, "C": -2.39, "O": -1.53}, "mean_basin_volumes_Å3": {"Hf": 19.6, "C": 13.5, "O": 10.3}}, "ground_state": {"method": "r²SCAN", "program": "our DFT code", "energy_above_hull_meV_per_atom": 43, "magnetic_order": "none"}, "run_times": {"this_property": ["Our DFT code, r²SCAN single point with Bader charges (16 atoms, 405 k-points): 27 s on 16 vCPUs (AMD EPYC)."]}}